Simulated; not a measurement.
{"formula": "BaCaTi2O6", "space_group": "Amm2", "property": "second-order optical susceptibility", "method": {"name": "r²SCAN perturbation theory to third order, for the electrons at low frequency with the ions held", "program": "The DFT code, with our own scripts for the figures over directions", "known_error": "In our tests on 17 crystals with gaps over 1.5 eV in r²SCAN, a main entry was typically 15% from the one measured with infrared light and at worst 3 times it, in NaNO₂, and small entries were far rougher."}, "notes": ["The response has local fields but no excitons, and keeps r²SCAN's own gap, which is about 2.5 eV on its k-mesh, though a mesh can miss the band edges.", "d is half of χ⁽²⁾, in Voigt's notation with x, y and z along a, b and c. Symmetry, and Kleinman's at low frequency, gives the entries that aren't listed, and all change sign in the inverted crystal.", "A powder's d is Kurtz and Perry's root mean square over orientations, which ignores phase matching. The largest d is a size, without its sign.", "The remaining notes are on the crystal's structure and ground state.", "The gap in r²SCAN is typically 20 to 30% too narrow, by our tests."], "structure": {"cell": {"a": 3.828, "b": 7.652, "c": 8.689}, "sites": [["Ba", "2a", 0, 0, 0], ["Ca", "2a", 0, 0, 0.4378], ["Ti", "4e", 0.5, 0.2386, 0.7302], ["O", "2b", 0.5, 0, 0.2481], ["O", "2b", 0.5, 0, 0.7929], ["O", "4d", 0, 0.2444, 0.271], ["O", "4e", 0.5, 0.213, 0.5264]], "relaxed_in": "r²SCAN", "starting_structure": "a calculated one, made by putting other elements into a structure from the Materials Project or the Crystallography Open Database and relaxing it with the learned potential PET-OMat"}, "values": {"powder_d_pm_per_V": 12.3, "largest_d_with_pump_and_harmonic_polarised_alike_pm_per_V": 14.7, "light_polarised_for_that_d": "at θ = 55° from z and φ = 0° from x", "d_pm_per_V": {"d31": 12.9, "d32": 12.4, "d33": -0.97}, "refractive_indices_for_light_polarised": {"along a": 2.249, "along b": 2.241, "along c": 2.097}, "miller_ratio_pm_per_V": 0.22}, "ground_state": {"method": "r²SCAN", "program": "dft", "energy_above_hull_meV_per_atom": 31, "magnetic_order": "none"}, "notes_on_the_results": {"notes": ["Miller's ratio is the powder's d over the cube of the mean linear susceptibility. The run bounds its own numerical error at 0.01 pm/V in an entry of d."]}, "run_times": {"this_property": ["r²SCAN DFPT Raman tensors and χ⁽²⁾ with their ground state (10 atoms, 36 k-points, 200-point k-mesh for the density and further k-points of its own for the field's response): 67 s on 16 vCPUs (Intel Xeon)."]}}